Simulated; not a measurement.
{"material": "amorphous SiO₂/largely crystalline HfO₂ with an oxide layer of Ga, at 3.6×10¹⁴ cations/cm²", "family": "thinner and thicker dipole layers between amorphous silica and largely crystalline hafnia", "design": {"dopant": "Ga", "codopant": null, "share": 50, "cations": 4}, "added_cations_1e14_per_cm2": {"Ga": 3.63}, "method": "Learned potentials made this structure. NEP89 quenched the two films, and PET-MAD relaxed them, and then, with every mass set to 25 u, melted the middle of the stack at 5000 K, held it at 3200 K for 4.5 ps, cooled it to 1400 K in 9 ps and then to 100 K, and relaxed it. r²SCAN at 500 eV (PAW, Γ point, dipole correction) then relaxed it for up to 12 steps, towards 0.12 eV/Å. Atoms tagged 0 stayed where the potentials put them, and those tagged 2 moved as one body. The undoped stacks' and crystalline oxides' values were calculated beforehand in the DFT code, with the same PAW files. A threshold shift is the vacuum step of a blank, which is the same stack with a layer of HfO₂, less this stack's. The blank's layer has as many cations as this one. What HSE06 adds to the blank is taken from a blank with eight. No cell was tested for whether bonds still join the silica to the hafnia.", "check_against_measurements": "At this dose the method failed its check. With La, Al and Y, mean shifts from the blank were 0.165 V off, where predicting no shift gives 0.166, though the three came out in the measured order. From the stack with no layer, which wasn't the check's zero, they were 0.05 V off. The measured values were interpolated or scaled from other doses, and the other elements and quantities are unchecked at this one. No measured shift was compared for Ga.", "limits": "There is no silicon channel, gate metal or fixed charge, and the layer was put at the interface by hand. The potentials have no explicit long-range electrostatics. PET-MAD's energies favour large dipoles more than r²SCAN's do, so it probably exaggerates differences between layers. The slab's free faces can set its gap. The melt's height is fixed by an assumed volume for each oxide, which the added thickness mostly repeats.", "note": "This is one small glass. Its step scatters from glass to glass by 0.6 to 1.2 V, depending on the layer, so only the mean of many is a prediction. A state's shares are as the DFT code divides it among the atoms, and another division would give other shares.", "zero_of_the_shifts": "The blank only adds HfO₂ to HfO₂, which should shift nothing, yet its vacuum step lies 0.21 ± 0.05 V from that of the stack with no layer, for an unknown cause. So the zero of these shifts is unsure by about that much, and those from the blank were mostly more negative than the measured ones.", "threshold_shift_of_all_cells_V": {"mean": 0.1, "standard_error": 0.074, "cells": 126, "mean_from_the_stack_with_no_layer": 0.311}, "r2SCAN": {"vacuum_step_hafnia_less_silica_eV": -1.715, "slab_gap_eV": 4.264, "highest_filled_state_shares": {"O": 0.94, "Si": 0.01, "Hf": 0.03, "Ga": 0.02}, "lowest_empty_state_shares": {"O": 0.4, "Si": 0.0, "Hf": 0.59, "Ga": 0.01}, "threshold_shift_V": -0.077, "largest_force_left_eV_per_angstrom": 0.091, "dopants": {"Ga": {"effective_coordination_number": 3.82, "oxygen_bond_angstrom": 1.832, "share_of_its_oxygens_on_Si": 0.54, "share_of_its_oxygens_on_Hf": 0.62}}, "Si_O_Si_bridges": 41, "oxygens_on_one_Si": 14, "O_O_bonds": 0}, "structure_from_the_learned_potentials": {"cell_angstrom": [10.5, 10.5, 28.0], "elements": "O Si O O O O O O O O O O O Si Si Si O O Si Si O O O O Si Si O Si Si O Si O Si O O O O Si O Si Si O O O Si O O O O O Si O O O O O O O Si O Si O Si O O Si Si Si Si O O O O Hf O O O Hf O O O Hf O O Hf O O Hf Hf O O Hf O O O O Hf O O O O Hf Hf O Hf O Hf Hf O Hf O O O Hf O O Hf O O Hf O O O Hf Hf O Hf O O O O Hf Hf O O Hf O O O O O Hf O O Ga O Ga O Ga O O O Ga O", "tags": "1001100011101111001100100000111001101100011111010110100111100001110011001211212221112211222111111221212222212112122211212211211122122112211122211111111111", "positions_angstrom": [[8.068, 0.05, 11.635], [8.002, 7.991, 6.324], [7.133, 3.147, 7.695], [8.249, 6.254, 9.541], [1.54, 6.548, 10.922], [8.863, 3.274, 5.787], [6.727, 7.056, 5.937], [1.797, 2.548, 8.774], [10.346, 7.095, 12.843], [5.643, 4.828, 16.614], [3.668, 8.014, 10.166], [3.029, 1.208, 6.86], [10.312, 9.929, 12.478], [6.712, 0.771, 11.198], [10.008, 3.483, 12.188], [7.487, 8.276, 17.625], [7.755, 9.486, 5.662], [6.931, 1.698, 5.438], [5.213, 6.076, 11.881], [4.416, 0.442, 14.92], [6.109, 5.636, 8.07], [7.339, 0.576, 7.798], [0.046, 3.027, 10.728], [2.779, 5.827, 8.676], [5.842, 5.8, 6.483], [6.678, 1.872, 8.565], [9.803, 2.257, 8.243], [6.895, 0.259, 6.24], [4.138, 9.576, 10.049], [2.229, 6.419, 13.549], [1.051, 6.122, 12.415], [10.271, 7.116, 8.455], [10.006, 3.238, 6.924], [3.063, 10.475, 10.902], [5.933, 4.77, 12.576], [5.298, 10.439, 6.242], [6.061, 6.635, 10.608], [6.904, 3.719, 11.809], [10.113, 4.796, 7.37], [2.876, 5.554, 7.076], [8.895, 7.682, 9.113], [6.642, 4.142, 10.222], [8.469, 3.986, 12.032], [7.224, 1.741, 10.024], [9.543, 10.095, 11.072], [1.676, 1.014, 13.097], [8.03, 8.326, 7.908], [3.847, 5.564, 11.142], [1.516, 6.285, 6.491], [4.113, 9.355, 15.171], [2.807, 0.086, 12.518], [4.183, 9.732, 8.407], [6.524, 2.077, 12.288], [0.881, 2.665, 6.275], [4.234, 6.1, 6.352], [9.239, 8.722, 10.276], [1.605, 6.411, 16.67], [5.061, 7.31, 12.874], [2.971, 6.512, 10.15], [3.01, 3.944, 6.882], [10.464, 6.344, 7.031], [6.355, 4.455, 5.668], [4.367, 0.51, 7.445], [0.564, 4.622, 12.604], [10.427, 0.568, 10.077], [6.765, 5.634, 9.554], [2.219, 2.569, 7.194], [7.271, 3.165, 6.082], [0.33, 2.06, 9.486], [5.57, 10.204, 10.708], [9.401, 7.14, 6.025], [5.075, 1.674, 8.348], [8.709, 0.439, 14.62], [9.12, 10.009, 22.134], [4.89, 9.79, 17.946], [0.031, 10.008, 17.92], [5.62, 8.545, 20.741], [9.165, 5.913, 18.417], [2.12, 0.768, 20.554], [2.121, 3.293, 20.742], [7.371, 0.802, 22.51], [9.032, 0.758, 18.437], [0.505, 9.181, 15.117], [8.92, 7.671, 17.033], [7.37, 7.427, 21.03], [3.869, 6.053, 22.502], [6.12, 7.609, 17.018], [4.067, 3.358, 16.811], [2.121, 10.01, 22.135], [3.872, 8.861, 22.562], [9.118, 0.762, 20.551], [5.62, 0.96, 18.448], [3.535, 1.266, 16.075], [2.054, 3.692, 17.383], [3.724, 1.776, 18.688], [7.421, 4.824, 18.507], [7.383, 3.694, 16.592], [3.871, 0.803, 22.506], [2.121, 8.543, 20.743], [4.148, 0.565, 13.3], [5.621, 6.019, 20.549], [2.092, 5.506, 18.497], [3.87, 2.178, 21.035], [9.12, 3.288, 20.746], [5.621, 4.762, 22.131], [7.367, 3.612, 22.561], [3.869, 7.429, 21.032], [0.09, 3.272, 17.234], [7.369, 8.861, 22.557], [4.071, 8.322, 17.021], [5.87, 2.374, 17.07], [0.372, 3.61, 22.561], [7.38, 1.795, 19.057], [5.621, 10.011, 22.134], [9.122, 8.54, 20.743], [0.368, 6.051, 22.511], [0.484, 8.322, 16.988], [3.345, 4.053, 15.141], [9.124, 6.012, 20.55], [2.007, 0.789, 17.735], [2.115, 6.017, 20.552], [3.871, 3.612, 22.56], [8.847, 2.185, 17.042], [0.088, 0.848, 14.365], [0.37, 7.423, 21.036], [3.831, 7.127, 18.702], [5.658, 5.849, 18.35], [9.274, 4.748, 16.682], [0.371, 8.859, 22.562], [7.37, 6.054, 22.502], [2.299, 9.31, 17.359], [2.12, 4.761, 22.134], [7.369, 2.175, 21.036], [7.464, 7.324, 18.977], [4.0, 4.641, 18.515], [0.371, 2.175, 21.035], [5.62, 3.295, 20.74], [7.578, 9.861, 17.916], [0.866, 1.551, 16.191], [0.384, 1.894, 18.796], [5.623, 0.769, 20.553], [9.121, 4.76, 22.134], [0.368, 0.8, 22.506], [7.398, 3.278, 14.721], [2.628, 5.663, 15.193], [9.98, 2.434, 13.382], [7.346, 1.536, 14.301], [0.406, 7.201, 18.823], [0.63, 8.584, 13.393], [0.223, 4.634, 18.797], [2.472, 8.994, 12.977], [5.97, 0.686, 15.074], [3.758, 7.935, 13.902], [3.881, 6.961, 15.49]]}, "structure_after_r2SCAN": {"cell_angstrom": [10.5, 10.5, 28.0], "elements": "O Si O O O O O O O O O O O Si Si Si O O Si Si O O O O Si Si O Si Si O Si O Si O O O O Si O Si Si O O O Si O O O O O Si O O O O O O O Si O Si O Si O O Si Si Si Si O O O O Hf O O O Hf O O O Hf O O Hf O O Hf Hf O O Hf O O O O Hf O O O O Hf Hf O Hf O Hf Hf O Hf O O O Hf O O Hf O O Hf O O O Hf Hf O Hf O O O O Hf Hf O O Hf O O O O O Hf O O Ga O Ga O Ga O O O Ga O", "tags": "1001100011101111001100100000111001101100011111010110100111100001110011001211212221112211222111111221212222212112122211212211211122122112211122211111111111", "positions_angstrom": [[8.04, 0.049, 11.614], [8.002, 7.991, 6.324], [7.133, 3.147, 7.695], [8.241, 6.261, 9.55], [1.502, 6.542, 10.869], [8.863, 3.274, 5.787], [6.727, 7.056, 5.937], [1.797, 2.548, 8.774], [10.284, 7.127, 12.756], [5.582, 4.84, 16.472], [3.638, 8.026, 10.171], [3.029, 1.208, 6.86], [10.281, 9.956, 12.455], [6.689, 0.777, 11.178], [9.975, 3.494, 12.168], [7.436, 8.258, 17.486], [7.755, 9.486, 5.662], [6.931, 1.698, 5.438], [5.195, 6.093, 11.86], [4.377, 0.45, 14.845], [6.109, 5.636, 8.07], [7.339, 0.576, 7.798], [0.049, 3.029, 10.727], [2.779, 5.827, 8.676], [5.842, 5.8, 6.483], [6.678, 1.872, 8.565], [9.803, 2.257, 8.243], [6.895, 0.259, 6.24], [4.119, 9.581, 10.037], [2.165, 6.476, 13.479], [0.987, 6.143, 12.355], [10.271, 7.116, 8.455], [10.006, 3.238, 6.924], [3.036, 10.509, 10.843], [5.917, 4.791, 12.56], [5.298, 10.439, 6.242], [6.04, 6.642, 10.586], [6.874, 3.729, 11.798], [10.113, 4.796, 7.37], [2.876, 5.554, 7.076], [8.895, 7.682, 9.113], [6.61, 4.145, 10.211], [8.444, 3.995, 11.981], [7.231, 1.74, 10.015], [9.516, 10.11, 11.047], [1.641, 1.063, 13.021], [8.03, 8.326, 7.908], [3.823, 5.577, 11.139], [1.516, 6.285, 6.491], [4.035, 9.371, 15.085], [2.768, 0.129, 12.452], [4.183, 9.732, 8.407], [6.489, 2.08, 12.258], [0.881, 2.665, 6.275], [4.234, 6.1, 6.352], [9.236, 8.726, 10.268], [1.524, 6.425, 16.562], [5.033, 7.342, 12.829], [2.954, 6.52, 10.14], [3.01, 3.944, 6.882], [10.464, 6.344, 7.031], [6.355, 4.455, 5.668], [4.367, 0.51, 7.445], [0.51, 4.648, 12.601], [10.412, 0.576, 10.068], [6.758, 5.637, 9.549], [2.219, 2.569, 7.194], [7.271, 3.165, 6.082], [0.329, 2.065, 9.48], [5.548, 10.206, 10.704], [9.401, 7.14, 6.025], [5.075, 1.674, 8.348], [8.678, 0.416, 14.578], [9.039, 9.98, 22.006], [4.879, 9.787, 17.805], [-0.008, 10.007, 17.856], [5.539, 8.517, 20.612], [9.101, 5.898, 18.286], [2.039, 0.74, 20.426], [2.04, 3.265, 20.614], [7.289, 0.774, 22.382], [8.956, 0.752, 18.311], [0.482, 9.186, 15.042], [8.871, 7.653, 16.91], [7.288, 7.398, 20.902], [3.787, 6.024, 22.374], [6.064, 7.598, 16.889], [3.999, 3.375, 16.666], [2.039, 9.982, 22.007], [3.79, 8.832, 22.434], [9.037, 0.734, 20.423], [5.532, 0.979, 18.321], [3.507, 1.277, 15.997], [1.989, 3.723, 17.236], [3.645, 1.772, 18.598], [7.35, 4.819, 18.379], [7.322, 3.708, 16.464], [3.789, 0.774, 22.377], [2.039, 8.515, 20.615], [4.112, 0.601, 13.232], [5.54, 5.991, 20.421], [2.025, 5.505, 18.376], [3.789, 2.149, 20.907], [9.039, 3.26, 20.618], [5.539, 4.734, 22.003], [7.286, 3.584, 22.432], [3.787, 7.401, 20.904], [0.03, 3.272, 17.108], [7.288, 8.832, 22.429], [4.011, 8.33, 16.922], [5.808, 2.401, 16.964], [0.29, 3.581, 22.432], [7.303, 1.773, 18.928], [5.54, 9.983, 22.006], [9.04, 8.511, 20.614], [0.286, 6.022, 22.382], [0.425, 8.331, 16.901], [3.275, 4.067, 15.001], [9.042, 5.984, 20.421], [1.927, 0.771, 17.682], [2.033, 5.989, 20.424], [3.79, 3.584, 22.432], [8.779, 2.197, 16.932], [0.053, 0.834, 14.288], [0.288, 7.395, 20.908], [3.756, 7.118, 18.589], [5.595, 5.844, 18.213], [9.21, 4.753, 16.555], [0.29, 8.831, 22.434], [7.288, 6.025, 22.374], [2.246, 9.307, 17.283], [2.038, 4.733, 22.005], [7.288, 2.147, 20.908], [7.399, 7.316, 18.847], [3.939, 4.637, 18.378], [0.289, 2.146, 20.906], [5.539, 3.266, 20.612], [7.559, 9.837, 17.771], [0.823, 1.527, 16.119], [0.299, 1.904, 18.685], [5.542, 0.74, 20.425], [9.039, 4.732, 22.006], [0.287, 0.772, 22.378], [7.34, 3.251, 14.606], [2.554, 5.677, 15.104], [9.928, 2.456, 13.374], [7.316, 1.499, 14.241], [0.338, 7.182, 18.713], [0.609, 8.588, 13.32], [0.151, 4.622, 18.673], [2.435, 9.037, 12.904], [5.938, 0.648, 15.006], [3.704, 7.948, 13.828], [3.825, 6.954, 15.41]]}, "run_times": ["melt and quench of 2 cells with the learned potential PET-MAD, 64 runs (154 atoms): 1,950 to 4,652 s each on 4 vCPUs (AMD EPYC, Intel Xeon).", "r²SCAN relaxation, 128 runs (154 atoms): 86 to 663 s each on 16 vCPUs (AMD EPYC, Intel Xeon).", "HSE06 single point, 4 runs (154 atoms): 330 to 685 s each on 16 vCPUs (AMD EPYC, Intel Xeon)."]}